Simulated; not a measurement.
{"formula": "Mo12Ga2AlSi", "space_group": "Pmmm", "property": "relaxed structure and formation energy", "method": {"name": "r²SCAN", "program": "dft", "known_error": "On alloys and other crystals with few anions or none in our tests, it missed measured formation enthalpies by 0.05 eV per atom and volumes by 1.5% on average. Its competing phases and elements may have used any of our builds. Put on one zero, their energies agreed within 0.13 meV per atom in nine of ten, but about one magnetic run in fifty ended in another state."}, "notes": ["A learned potential took the relaxation's first steps, and DFT finished it. No distortion of lower symmetry was looked for, except any that an order of spins or orbitals brings, so the crystal may be unstable against one.", "The hull is built from a list of measured and predicted phases of these elements, in the same method. Most of those were relaxed by a learned potential and then loosely by DFT, which in a few left the potential's cell as it was.", "In our tests the cohesive energies of 22 transition metals missed by 0.4 eV per atom on average, and a compound carries its elements' errors in proportion.", "The states at the Fermi level are averaged over about 0.1 eV.", "A label such as Mo1 counts that element's sites, in the structure's order.", "Our list of phases has no other structure of this formula, so none was compared."], "structure": {"cell": {"a": 4.928, "b": 4.928, "c": 9.852}, "sites": [["Mo", "2i", 0.2505, 0, 0], ["Mo", "2j", 0.2514, 0, 0.5], ["Mo", "2r", 0, 0.5, 0.1248], ["Mo", "2r", 0, 0.5, 0.3762], ["Mo", "4v", 0.5, 0.251, 0.2523], ["Ga", "2q", 0, 0, 0.2498], ["Al", "1f", 0.5, 0.5, 0], ["Si", "1h", 0.5, 0.5, 0.5]], "relaxed_in": "r²SCAN", "before_relaxation": {"source": "a calculated one, made by putting other elements into a structure from the Materials Project or the Crystallography Open Database and relaxing it with the learned potential PET-OMat", "space_group": "Pmmm", "cell": {"a": 4.947, "b": 4.947, "c": 9.884}, "sites": [["Mo", "2i", 0.2516, 0, 0], ["Mo", "2j", 0.2514, 0, 0.5], ["Mo", "2r", 0, 0.5, 0.1247], ["Mo", "2r", 0, 0.5, 0.3762], ["Mo", "4v", 0.5, 0.2515, 0.2525], ["Ga", "2q", 0, 0, 0.2495], ["Al", "1f", 0.5, 0.5, 0], ["Si", "1h", 0.5, 0.5, 0.5]]}}, "values": {"formation_energy_eV_per_atom": -0.242, "energy_above_hull_meV_per_atom": 2, "cohesive_energy_eV_per_atom": 5.34, "band_gap_eV": 0.0, "states_at_fermi_level_per_eV_per_atom": 0.47, "unenhanced_sommerfeld_coefficient_mJ_per_K2_per_mol_of_atoms": 1.12, "density_g_per_cm3": 9.34, "volume_Å3_per_atom": 14.95, "magnetic_order": "none", "dimensions_of_bonding": 3, "is_polar": false, "nearest_neighbours_Å": {"Mo–Mo": 2.44, "Mo–Si": 2.73, "Mo–Al": 2.75, "Mo–Ga": 2.75}, "neighbours": {"Mo1 and Mo3": "10 Mo (2 at 2.46 to 2.48 and 8 at 3.02 to 3.04 Å), 2 Ga at 2.75 Å and 2 Al at 2.75 Å", "Mo2 and Mo4": "10 Mo (2 at 2.44 to 2.48 and 8 at 3.00 to 3.02 Å), 2 Si at 2.75 Å and 2 Ga at 2.76 Å", "Mo5": "10 Mo (2 at 2.45 to 2.47 and 8 at 3.00 to 3.04 Å), 1 Si at 2.73 Å, 2 Ga at 2.76 Å and 1 Al at 2.77 Å", "Ga": "12 Mo (4 at 2.75 and 8 at 2.76 Å) [icosahedron]", "Al": "12 Mo (8 at 2.75 and 4 at 2.77 Å) [icosahedron]", "Si": "12 Mo (4 at 2.73 and 8 at 2.75 Å) [icosahedron]"}, "lowest_mixture_of_other_formulas": [{"formula": "Mo3Ga", "space_group": "Pm-3n", "share_of_atoms": 0.5, "formation_energy_eV_per_atom": -0.187, "structure_is_from": "the Materials Project"}, {"formula": "Mo6AlSi", "space_group": "Pm-3", "share_of_atoms": 0.5, "formation_energy_eV_per_atom": -0.3, "structure_is_from": "the Materials Project"}], "energy_above_that_mixture_meV_per_atom": 2}, "notes_on_the_results": {"notes": ["The formation energy is relative to bcc Mo, α-Ga, fcc Al and diamond Si.", "No lower state came from starting with parallel spins."]}, "run_times": {"relaxation_and_ground_state": ["The learned potential PET-MAD, first guess at the structure, which DFT may not use (16 atoms): 15 s on 4 vCPUs (AMD EPYC).", "r²SCAN single point, 4 runs (16 atoms): from 16 s (144 k-points, light settings) to 28 s (392 k-points) on 4 vCPUs, summing to 86 s.", "r²SCAN single point (16 atoms, 144 k-points, spin-polarised, light settings): 10 s on 16 vCPUs (AMD EPYC).", "r²SCAN relaxation (16 atoms, 180 k-points, 5 steps): 9 s on 16 vCPUs (AMD EPYC).", "r²SCAN single point with band energies (16 atoms, 180 k-points, bands at 195 k-points): 13 s on 16 vCPUs (AMD EPYC).", "Together these used 15 vCPU-minutes."]}}